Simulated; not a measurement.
{"material": "amorphous Mg₀.₅Nd₀.₅O₀.₉₁N₀.₂₃ on GaSb", "family": "amorphous insulators on silicon, germanium and other cubic channels", "design": {"channel": "GaSb", "host": "Mg", "guest": "Nd", "share": 0.5, "nitrogen": 0.2}, "what": "band alignment of amorphous Mg₀.₅Nd₀.₅O₀.₉₁N₀.₂₃ and GaSb(001), as the mean of 10 stacks", "method": "A stack is periodic, with two abrupt interfaces on GaSb(001), and has no native oxide, interlayer, hydrogen or fixed charge. Both of the channel's faces end in Ga. The insulator has just enough extra anions to take the electrons of the faces' cut bonds. The insulator was melted and quenched between the faces by the learned potential PET-MAD, with every mass set to 25 u, under restraints that keep the channel whole, its back bonds free of anions, the anions apart and the film unpolarised. Then r²SCAN relaxed it for up to about eight steps at one k-point, with the channel's inner planes held, and lined up the two sides by the potentials at their atoms. The insulator's edges are medians over 6 cells of the glass alone, which PET-MAD quenched and r²SCAN relaxed. They are from PBE0 with 1/ε∞ of exact exchange, in one snapshot of PET-MAD's zero-point and 300 K vibrations. The channel's edges are HSE06's at r²SCAN's lattice, with the valence edge raised as spin–orbit coupling raises r²SCAN's. The code is our DFT code, but for the channel's lattice and spin–orbit shift and the glass's ε∞, which are VASP's. The optical permittivity is from r²SCAN in VASP.", "check_against_measurements": {"summary": "This method failed its check, against internal photoemission from one group on 12 channels and photoemission from seven groups on silicon. Between channels, a change in the insulator's conduction edge over the channel's valence edge was 0.68 eV off (root mean square), where 0.5 was allowed and predicting no change gives 0.70. A change of insulator was 0.69 eV off for electrons, against 0.64, and 0.87 for holes, against 0.92. Without silica, both were about twice as far off as predicting no change. Against internal photoemission, the conduction edges of insulators other than silica lay 0.5 eV too low on silicon, on average, and 0.5 eV too high on germanium. Barriers for holes were 0.7 eV too high on average, and Al₂O₃'s and HfO₂'s on silicon 0.9 to 2.3 eV too high. Nine of the alloy channels weren't compared, SiGe among them. The channel's gap, which the barrier for electrons subtracts, is unchecked, as are the density, the permittivity and the bonds.", "properties": {}}, "known_limit": "Where our DFT code holds a lanthanide's 4f shell in the core, it uses pslibrary's PAW files with an added f projector. That projector was set by agreement with VASP, so a repeat in VASP isn't wholly independent.", "caveats": ["The potential feels no long-range field, and it sets where the ions near the interface end up, and so the interface's dipole. Melting eight pairs again in r²SCAN moved their mean barriers by up to 0.7 eV, and the standard errors leave that out.", "A stack has a gap if r²SCAN gives it over 0.3 eV at its one k-point. The others are averaged in, and the mean is unsound if they are the majority.", "The learned potential treated Nd as La. DFT has Nd with its 4f shell in the core, so the edges leave out any 4f levels.", "By our own rule, a cell is partly crystallised if its cations' strongest Bragg peak is over half a perfect crystal's. Glassy ones have 0.15 to 0.4 of it, and some lie between.", "The hybrid's gaps of these glasses can miss those of real films by about 2 eV either way. Silica's is 9.9 eV against a measured 8.9 (Afanas'ev and Stesmans, 2000)."], "percent_of_stacks_with_a_gap": 60.0, "channel_gap_ev": 0.516, "values": {"electron_barrier_ev": 1.509, "hole_barrier_ev": 1.439, "insulator_gap_ev": 3.464, "density_g_cm3": 5.23, "optical_permittivity": 4.282}, "standard_errors_of_sampling": {"electron_barrier_ev": 0.12, "hole_barrier_ev": 0.132, "insulator_gap_ev": 0.048, "density_g_cm3": 0.029, "optical_permittivity": 0.013}, "standard_deviation_between_stacks_ev": 0.351, "with_the_glass_edges_from": {"r2scan": {"electron_barrier_ev": 1.117, "hole_barrier_ev": 0.681}, "hse06": {"electron_barrier_ev": 1.299, "hole_barrier_ev": 1.195}, "dielectric_dependent_pbe0_at_rest": {"electron_barrier_ev": 1.587, "hole_barrier_ev": 1.503}}, "partly_crystallised_but_counted_with_the_rest": {"stacks": "0 of 10", "cells_of_the_glass": "0 of 6"}, "definitions": "The barrier for holes is the channel's valence edge less the insulator's, and that for electrons is the insulator's conduction edge less the channel's. By our own rule, the glass's valence edge passes over one filled level for every 20 anions, which in oxides usually puts it 0.2 to 0.7 eV under the highest, and with nitrogen can put it further. Its conduction edge passes over up to as many empty levels that are spread over fewer than ten atoms.", "run_times": ["r²SCAN and HSE06 on the channel's crystal in our DFT code (8 atoms): 64 s on 16 vCPUs (AMD EPYC).", "melt, quench and vibrations of the glass with PET-MAD, 6 runs (111 atoms): 1,107 to 4,014 s each on 4 vCPUs (AMD EPYC, Intel Xeon).", "r²SCAN relaxation of the glass in our DFT code, 6 runs (111 atoms): 157 to 807 s each on 16 vCPUs (AMD EPYC, Intel Xeon).", "levels of the glass in our DFT code, once with HSE06 and twice with dielectric-dependent PBE0, 6 runs (111 atoms): 294 to 798 s each on 16 vCPUs (AMD EPYC, Intel Xeon).", "melt and quench of the insulator on the channel with PET-MAD, 10 runs (265 atoms): 499 to 1,721 s each on 16 vCPUs (AMD EPYC, Intel Xeon).", "r²SCAN relaxation of the stack in our DFT code, 10 runs (265 atoms): 516 to 1,469 s each on 16 vCPUs (AMD EPYC, Intel Xeon)."]}